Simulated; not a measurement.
{"formula": "Pd2TiSn", "space_group": "Fm-3m", "property": "band gap", "method": {"name": "HSE06, without phonons or spin–orbit coupling", "program": "dft", "known_error": "In our tests HSE06 closed several narrow gaps, of up to 0.3 eV, and an optical one of 0.75 eV. A zero can also be false where the real crystal has a lower symmetry."}, "structure": {"cell": {"a": 6.418}, "sites": [["Pd", "8c", 0.25, 0.25, 0.25], ["Ti", "4a", 0, 0, 0], ["Sn", "4b", 0.5, 0.5, 0.5]], "relaxed_in": "r²SCAN", "starting_structure": "a calculated one from the Materials Cloud three-dimensional crystals database, as copied in the data set Massive Atomic Diversity"}, "values": {"band_gap_eV": 0.0, "band_gap_with_spin_orbit_eV": null}, "ground_state": {"method": "r²SCAN", "program": "dft", "energy_above_hull_meV_per_atom": 25, "band_gap_eV": 0.0, "band_gap_with_spin_orbit_eV": 0.0, "magnetic_order": "none"}, "notes_on_the_results": {"notes": ["HSE06 with spin–orbit coupling wasn't run, since so plain a metal would have no gap with it either."]}, "run_times": {"this_property": ["HSE06 single point with band energies (4 atoms, 6×6×6 k-mesh, bands at 3 k-points): 12 s on 16 vCPUs (AMD EPYC)."]}}